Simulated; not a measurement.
{"formula": "Tl2ScPuSe4", "space_group": "P2/m", "property": "magnetic ordering temperature, exchange couplings and magnons", "method": {"name": "r²SCAN+rVV10 fit to collinear orders' energies, with a classical Monte Carlo", "program": "The DFT code and UppASD 6.0.2", "known_error": "Our tests had too few crystals with such spins to give its error."}, "notes": ["The couplings are from the energies of collinear orders, with the relaxed crystal held. 16 runs were made, in cells of up to 32 atoms. The k-meshes have 24 to 48 points.", "The Curie–Weiss temperature is much rougher than an ordering temperature, and can have the wrong sign where couplings compete.", "With the same couplings, quantum spins S would have mean-field and Curie–Weiss temperatures (S + 1)/S times as large as these classical ones.", "The remaining notes are on the crystal's structure and ground state.", "A partly filled 5f shell has several states in r²SCAN, and a calculation can end in one that is up to 0.1 eV per atom above the lowest, with another gap and another ranking of the magnetic orders.", "r²SCAN puts the filled 5f levels of plutonium too high and the empty ones too low, so the real gap may be much wider than r²SCAN's.", "With spin–orbit coupling a gap in r²SCAN+rVV10 is usually too narrow, so it needn't be nearer the real one than the gap without.", "r²SCAN+rVV10 can choose the wrong magnetic order, or give one to a crystal that really has none."], "caution": "Some of these results are doubtful; see the notes after them.", "values": {"neel_temperature_K": null}, "structure": {"cell": {"a": 7.142, "b": 4.074, "c": 7.969, "beta": 106.84}, "sites": [["Tl", "1a", 0, 0, 0], ["Tl", "1e", 0.5, 0.5, 0], ["Sc", "1f", 0, 0.5, 0.5], ["Pu", "1g", 0.5, 0, 0.5], ["Se", "2m", 0.2172, 0, 0.6984], ["Se", "2n", 0.2479, 0.5, 0.2946]], "relaxed_in": "r²SCAN+rVV10", "starting_structure": "a calculated one from the Alexandria database"}, "ground_state": {"method": "r²SCAN+rVV10", "program": "dft", "energy_above_hull_meV_per_atom": 13, "magnetic_order": "antiferromagnetic"}, "notes_on_the_results": {"notes": ["The fit is too poor for any of the figures below to be given as a value. Such a misfit comes from couplings of more than two spins, from orbitals that are filled differently in different orders, or from longer couplings than could be fitted.", "They are fitted to E = −Σ J e·e over pairs of unit vectors, so a positive J favours parallel spins. There are 5 couplings, out to 8.2 Å, which take in those of longer bonds. Of the couplings, 2 are too small to tell from none, and taken as none. The fit misses the energies by 3.7 meV per spin, where those energies span 28 meV per spin. The spins are Pu 5.0 μB, by the orders' net moments. Spin–orbit coupling is left out, and the functional describes the f moments of Pu badly, so what follows may be far from the truth.", "The chief couplings in meV, each with the first atom's number of such neighbours and how their spins lie: Pu–Pu +6.20 (2 at 4.07 Å, parallel), −5.75 (2 at 7.14 Å, opposed), −3.20 (4 at 8.22 Å, opposed).", "All of one atom's couplings add up to: Pu +36.7 meV. In such a sum each counts as positive where it favours this order. In the model, parallel spins lie 24 meV per spin above this order, with the structure held.", "In the model this order is stable against every small turn, so no spiral, canting or other order lies lower.", "In a classical Monte Carlo (UppASD) it orders at 72 K, against 142 K in mean field. In one direction its order has next to no stiffness, since its layers or chains are hardly coupled or since couplings cancel, and a lone layer or chain of such spins never quite orders. So the Monte Carlo's figure is only an estimate: the temperature at which the order spreads across the finite sample that was simulated, or across one of its layers. Whether and where the real crystal orders would depend on its anisotropy and on quantum fluctuations, which are left out. The Curie–Weiss temperature is −46 K for these classical spins.", "Magnons, by UppASD's linear spin-wave theory without anisotropy: their band is 20 meV wide, and long waves travel at 11 km/s in the fastest direction. The long waves' speed in the slowest direction couldn't be settled.", "The remaining notes are on the crystal's structure and ground state.", "The ground state's moments on plutonium are the spins alone, without the orbital moments that spin–orbit coupling brings. The real moments on plutonium, and their order, may be quite different, or they may vanish."]}, "run_times": {"this_property": ["r²SCAN+rVV10 single point, 16 runs (spin-polarised): from 26 s (16 atoms, 48 k-points) to 5.4 min (32 atoms, 24 k-points) on 16 vCPUs, summing to 27 min.", "UppASD, classical Heisenberg Monte Carlo temperature scan with the model's ground state and spin waves (2 spins and 8 couplings per cell, supercells of some thousands of spins): 16 s on 16 vCPUs (Intel Xeon).", "Together these used 7.2 vCPU-hours."]}}